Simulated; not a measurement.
{"material": "amorphous SiO₂/largely crystalline HfO₂ with an oxide layer of 75% Ta and 25% Pm", "family": "dipole layers between amorphous silica and largely crystalline hafnia", "design": {"dopant": "Pm", "codopant": "Ta", "share": 75}, "added_cations_1e14_per_cm2": {"Pm": 1.81, "Ta": 5.44}, "method": "Learned potentials made this structure. NEP89 quenched the two films, and PET-MAD relaxed them, and then, with every mass set to 25 u, melted the middle of the stack at 5000 K, held it at 3200 K for 4.5 ps, cooled it to 1400 K in 9 ps and then to 100 K, and relaxed it. r²SCAN in our DFT code at 500 eV (PAW, Γ point, dipole correction) then relaxed it for up to 12 steps, towards 0.12 eV/Å. Atoms tagged 0 stayed where the potentials put them, and those tagged 2 moved as one body. The undoped stacks' and crystalline oxides' values were calculated beforehand in our DFT code, with the same PAW files. A threshold shift is the vacuum step of a blank, which is the same stack with a layer of HfO₂, less this stack's. The learned potential is poor for open 4f shells, so it melted La in place of Pm, and only the DFT relaxation tells the two apart. There Pm is trivalent, with its 4f electrons held in the core, so their levels are left out of the gap.", "check_against_measurements": "This method missed its check: for six elements, differences between mean shifts were 0.32 V off, where 0.25 was allowed and predicting no change gives 0.44. That supports a large change's direction, and not its size. The other quantities are unchecked. No measured shift was compared for Pm.", "limits": "There is no silicon channel, gate metal or fixed charge, and the layer was put at the interface by hand. The potentials have no explicit long-range electrostatics. PET-MAD's energies favour large dipoles more than r²SCAN's do, so it probably exaggerates differences between layers. The slab's free faces can set its gap. The melt's height is fixed by an assumed volume for each oxide, which the added thickness mostly repeats.", "note": "This is one small glass. Its step scatters from glass to glass by 0.6 to 1.2 V, depending on the layer, so only the mean of many is a prediction. A state's shares are as our DFT code divides it among the atoms, and another division would give other shares.", "caution": "Some of these results are doubtful; see the notes after them.", "zero_of_the_shifts": "The blank only adds HfO₂ to HfO₂, which should shift nothing, yet its vacuum step lies 0.26 ± 0.05 V from that of the stack with no layer, for an unknown cause. So the zero of these shifts is unsure by about that much, and those from the blank were mostly more negative than the measured ones. This layer's mean shift is negative from the blank and positive from the stack with no layer, so the calculation doesn't show which way it moves a threshold.", "threshold_shift_of_all_cells_V": {"mean": -0.23, "standard_error": 0.068, "cells": 128, "mean_from_the_stack_with_no_layer": 0.035}, "r2SCAN": {"vacuum_step_hafnia_less_silica_eV": -2.524, "slab_gap_eV": 3.701, "highest_filled_state_shares": {"O": 0.94, "Si": 0.05, "Hf": 0.0, "Ta": 0.0, "Pm": 0.01}, "lowest_empty_state_shares": {"O": 0.36, "Si": 0.0, "Hf": 0.08, "Ta": 0.54, "Pm": 0.02}, "threshold_shift_V": 0.699, "largest_force_left_eV_per_angstrom": 0.068, "dopants": {"Pm": {"effective_coordination_number": 5.02, "oxygen_bond_angstrom": 2.321, "share_of_its_oxygens_on_Si": 0.36, "share_of_its_oxygens_on_Hf": 0.36}, "Ta": {"effective_coordination_number": 4.92, "oxygen_bond_angstrom": 1.924, "share_of_its_oxygens_on_Si": 0.15, "share_of_its_oxygens_on_Hf": 0.65}}, "Si_O_Si_bridges": 42, "oxygens_on_one_Si": 12, "O_O_bonds": 0}, "structure_from_the_learned_potentials": {"cell_angstrom": [10.5, 10.5, 30.0], "elements": "O Si O O O O O O Si Si O O O Si O O O Si O O Si O O O Si Si O Si Si Si Si O O O O O O Si Si O Si O Si O O O O O Si Si O O O Si O O O Si O O Si O Si O O Si Si O O O O O Hf O O O Hf O O O O O O O O O Hf O Hf O O O O O O O Hf O O O O O Hf O Hf O O O Hf O Hf Hf Hf O O O Hf O Hf Hf O O O Hf Hf O Hf O Hf O O Hf O O O Hf O Hf Hf Hf O Hf O O Ta O O Ta O Ta O O O O Ta O Pm O Ta O O O O O O Pm O O O Ta", "tags": "11000011000111110101000110110001100010001001010111000100100101010110100021211122221122221212212211122111121222221212111121122122212211111212211111111111111111111111111111", "positions_angstrom": [[0.076, 2.606, 10.351], [0.647, 1.33, 9.476], [7.84, 9.416, 5.871], [8.157, 5.403, 7.66], [1.144, 0.239, 6.117], [3.814, 4.537, 5.858], [6.771, 8.775, 10.486], [6.871, 0.893, 9.85], [5.002, 1.686, 6.393], [2.759, 5.348, 6.82], [5.724, 2.92, 5.647], [4.533, 1.5, 12.474], [4.63, 10.218, 10.353], [4.462, 10.476, 11.964], [8.743, 2.084, 14.018], [2.986, 9.932, 12.418], [7.448, 3.324, 9.168], [10.233, 4.026, 11.094], [1.737, 1.59, 8.239], [10.007, 7.01, 12.553], [8.158, 5.497, 6.032], [0.932, 2.723, 5.919], [3.029, 6.828, 6.239], [9.404, 4.909, 10.008], [6.782, 8.595, 12.13], [9.995, 9.21, 8.923], [8.304, 9.019, 12.541], [1.506, 0.058, 12.164], [6.322, 9.556, 6.437], [4.019, 7.942, 6.855], [8.679, 4.283, 8.71], [5.146, 5.742, 10.229], [1.011, 4.721, 11.767], [1.177, 5.092, 6.719], [6.14, 9.698, 8.055], [0.122, 8.522, 5.874], [0.403, 9.465, 12.593], [4.744, 5.787, 8.717], [5.435, 4.437, 6.102], [9.903, 0.354, 8.972], [7.975, 3.413, 13.37], [5.652, 0.36, 5.776], [0.051, 3.935, 6.497], [6.778, 2.916, 12.452], [9.838, 3.474, 7.892], [5.181, 2.872, 10.375], [8.956, 8.503, 7.91], [9.839, 8.566, 10.385], [9.738, 8.483, 12.004], [6.226, 2.284, 9.294], [4.578, 7.365, 8.291], [5.369, 8.294, 6.023], [9.338, 4.465, 5.543], [5.264, 7.567, 17.053], [8.583, 6.984, 5.632], [2.973, 9.179, 6.764], [1.456, 0.486, 10.614], [1.333, 9.26, 6.721], [5.412, 1.902, 7.938], [1.127, 1.36, 13.108], [9.041, 8.372, 6.288], [2.301, 6.478, 13.886], [1.845, 1.586, 6.62], [5.663, 9.674, 12.712], [5.596, 4.886, 7.664], [5.199, 2.911, 12.004], [6.101, 9.973, 9.638], [3.397, 1.702, 6.21], [4.17, 7.819, 15.873], [3.217, 5.222, 8.403], [0.969, 8.95, 8.278], [6.674, 5.241, 5.403], [6.497, 7.705, 24.171], [1.404, 5.894, 20.659], [10.453, 5.967, 24.544], [1.401, 9.583, 20.942], [2.268, 7.33, 15.736], [9.379, 2.393, 20.897], [2.395, 9.463, 24.591], [5.2, 9.454, 24.54], [2.714, 4.207, 22.767], [10.494, 4.218, 22.581], [2.831, 0.338, 15.389], [6.453, 0.984, 18.476], [2.396, 5.957, 24.585], [7.969, 0.708, 22.78], [6.495, 0.706, 24.167], [7.641, 9.459, 24.597], [8.212, 5.911, 19.256], [0.0, 0.71, 22.584], [7.313, 7.718, 19.11], [10.446, 2.47, 24.535], [2.719, 0.708, 22.776], [2.077, 7.838, 19.294], [5.25, 7.7, 22.582], [7.972, 7.712, 22.786], [7.548, 9.664, 18.49], [0.118, 6.662, 15.358], [0.186, 1.203, 16.05], [5.243, 4.204, 22.575], [2.389, 2.462, 24.586], [9.405, 9.336, 20.877], [5.536, 0.879, 20.476], [6.711, 5.923, 20.746], [0.271, 4.13, 20.492], [0.002, 7.724, 22.591], [6.672, 2.555, 20.534], [7.966, 4.214, 22.774], [3.834, 5.957, 23.058], [7.637, 2.459, 24.586], [9.084, 5.962, 23.07], [1.246, 4.211, 24.164], [2.834, 5.899, 19.119], [5.249, 0.701, 22.579], [4.097, 9.251, 20.871], [5.199, 5.95, 24.536], [5.662, 7.666, 20.434], [4.106, 4.148, 18.934], [0.362, 7.705, 20.57], [0.544, 5.66, 13.519], [5.194, 2.458, 24.533], [10.036, 7.256, 18.729], [1.165, 0.18, 18.767], [1.252, 7.712, 24.174], [1.246, 0.711, 24.169], [4.161, 6.007, 20.849], [3.835, 9.458, 23.063], [7.642, 5.956, 24.595], [9.079, 2.463, 23.061], [5.988, 6.159, 16.648], [10.451, 9.47, 24.555], [3.83, 2.458, 23.056], [4.101, 2.624, 20.925], [2.328, 6.119, 17.187], [2.688, 1.923, 17.471], [8.078, 2.544, 18.963], [6.809, 4.413, 18.695], [6.492, 4.207, 24.163], [10.412, 0.582, 20.43], [9.088, 9.463, 23.075], [2.72, 7.71, 22.779], [5.501, 4.291, 20.439], [3.87, 0.815, 19.351], [9.403, 6.032, 20.944], [6.847, 4.346, 16.458], [1.404, 2.262, 20.46], [0.944, 8.803, 16.447], [1.655, 0.095, 16.756], [5.99, 9.07, 17.21], [9.695, 7.411, 16.864], [6.325, 7.167, 12.634], [4.442, 4.117, 12.685], [6.525, 9.638, 20.36], [0.515, 3.861, 14.635], [2.73, 9.598, 19.535], [1.65, 4.16, 18.931], [4.333, 6.245, 12.233], [8.976, 0.685, 18.918], [2.848, 2.648, 19.215], [8.504, 5.989, 17.096], [8.681, 8.941, 16.892], [9.219, 3.993, 12.443], [7.534, 4.369, 14.603], [3.179, 9.656, 17.638], [5.465, 3.182, 16.291], [4.795, 0.869, 16.637], [4.642, 7.279, 18.612], [9.378, 4.17, 19.09], [8.076, 2.996, 17.004], [0.055, 2.122, 14.45]]}, "structure_after_r2SCAN": {"cell_angstrom": [10.5, 10.5, 30.0], "elements": "O Si O O O O O O Si Si O O O Si O O O Si O O Si O O O Si Si O Si Si Si Si O O O O O O Si Si O Si O Si O O O O O Si Si O O O Si O O O Si O O Si O Si O O Si Si O O O O O Hf O O O Hf O O O O O O O O O Hf O Hf O O O O O O O Hf O O O O O Hf O Hf O O O Hf O Hf Hf Hf O O O Hf O Hf Hf O O O Hf Hf O Hf O Hf O O Hf O O O Hf O Hf Hf Hf O Hf O O Ta O O Ta O Ta O O O O Ta O Pm O Ta O O O O O O Pm O O O Ta", "tags": "11000011000111110101000110110001100010001001010111000100100101010110100021211122221122221212212211122111121222221212111121122122212211111212211111111111111111111111111111", "positions_angstrom": [[0.153, 2.534, 10.302], [0.695, 1.262, 9.453], [7.84, 9.416, 5.871], [8.157, 5.403, 7.66], [1.144, 0.239, 6.117], [3.814, 4.537, 5.858], [7.018, 8.738, 10.429], [7.01, 0.851, 9.774], [5.002, 1.686, 6.393], [2.759, 5.348, 6.82], [5.724, 2.92, 5.647], [4.91, 1.204, 12.581], [4.816, 10.101, 10.374], [4.66, 10.227, 11.986], [9.164, 1.881, 13.896], [3.134, 9.784, 12.334], [7.448, 3.324, 9.168], [10.392, 3.985, 10.954], [1.737, 1.59, 8.239], [10.345, 6.977, 12.513], [8.158, 5.497, 6.032], [0.932, 2.723, 5.919], [3.029, 6.828, 6.239], [9.453, 4.888, 9.989], [7.035, 8.385, 12.041], [9.995, 9.21, 8.923], [8.488, 8.912, 12.569], [1.698, -0.024, 12.073], [6.322, 9.556, 6.437], [4.019, 7.942, 6.855], [8.679, 4.283, 8.71], [5.148, 5.69, 10.227], [1.234, 4.679, 11.491], [1.177, 5.092, 6.719], [6.14, 9.698, 8.055], [0.122, 8.522, 5.874], [0.542, 9.483, 12.588], [4.744, 5.787, 8.717], [5.435, 4.437, 6.102], [9.903, 0.354, 8.972], [8.336, 3.151, 13.223], [5.652, 0.36, 5.776], [0.051, 3.935, 6.497], [7.14, 2.582, 12.346], [9.838, 3.474, 7.892], [5.287, 2.698, 10.465], [8.956, 8.503, 7.91], [9.938, 8.544, 10.383], [9.933, 8.441, 11.998], [6.28, 2.223, 9.276], [4.578, 7.365, 8.291], [5.369, 8.294, 6.023], [9.338, 4.465, 5.543], [5.856, 7.284, 16.762], [8.583, 6.984, 5.632], [2.973, 9.179, 6.764], [1.55, 0.388, 10.534], [1.333, 9.26, 6.721], [5.412, 1.902, 7.938], [1.511, 1.324, 13.002], [9.041, 8.372, 6.288], [2.802, 6.347, 13.587], [1.845, 1.586, 6.62], [5.76, 9.245, 12.683], [5.596, 4.886, 7.664], [5.514, 2.63, 12.073], [6.262, 9.917, 9.626], [3.397, 1.702, 6.21], [4.779, 7.519, 15.562], [3.217, 5.222, 8.403], [0.969, 8.95, 8.278], [6.674, 5.241, 5.403], [7.213, 7.384, 23.87], [2.088, 5.572, 20.349], [11.169, 5.646, 24.243], [2.08, 9.285, 20.654], [2.846, 7.143, 15.478], [10.075, 2.081, 20.595], [3.111, 9.142, 24.29], [5.916, 9.133, 24.24], [3.43, 3.887, 22.466], [11.21, 3.898, 22.28], [3.476, 0.017, 15.117], [7.089, 0.674, 18.172], [3.112, 5.636, 24.284], [8.685, 0.388, 22.479], [7.211, 0.385, 23.866], [8.357, 9.138, 24.296], [8.879, 5.62, 18.978], [0.716, 0.389, 22.283], [7.948, 7.417, 18.805], [11.161, 2.149, 24.234], [3.435, 0.387, 22.475], [2.74, 7.529, 19.019], [5.966, 7.379, 22.281], [8.688, 7.392, 22.485], [8.174, 9.374, 18.186], [0.731, 6.461, 15.147], [0.84, 1.077, 15.896], [5.959, 3.884, 22.274], [3.105, 2.141, 24.285], [10.091, 9.022, 20.588], [6.218, 0.574, 20.17], [7.398, 5.619, 20.463], [0.95, 3.822, 20.178], [0.718, 7.403, 22.29], [7.359, 2.245, 20.235], [8.682, 3.893, 22.473], [4.55, 5.636, 22.757], [8.352, 2.138, 24.285], [9.8, 5.642, 22.769], [1.962, 3.89, 23.863], [3.492, 5.592, 18.8], [5.965, 0.38, 22.278], [4.779, 8.927, 20.579], [5.914, 5.629, 24.235], [6.329, 7.361, 20.136], [4.775, 3.85, 18.644], [1.052, 7.395, 20.273], [0.992, 5.576, 13.26], [5.91, 2.137, 24.232], [10.674, 6.983, 18.457], [1.844, -0.101, 18.495], [1.968, 7.392, 23.873], [1.962, 0.391, 23.868], [4.848, 5.696, 20.548], [4.551, 9.137, 22.762], [8.357, 5.635, 24.294], [9.795, 2.142, 22.76], [6.538, 5.844, 16.408], [11.167, 9.15, 24.254], [4.546, 2.138, 22.755], [4.796, 2.321, 20.623], [2.951, 5.889, 16.898], [3.391, 1.602, 17.194], [8.752, 2.233, 18.655], [7.454, 4.115, 18.43], [7.208, 3.886, 23.862], [11.088, 0.267, 20.13], [9.804, 9.142, 22.774], [3.436, 7.39, 22.478], [6.178, 3.994, 20.149], [4.53, 0.5, 19.093], [10.1, 5.72, 20.647], [7.346, 4.017, 16.276], [2.094, 1.966, 20.174], [1.542, 8.603, 16.202], [2.277, -0.114, 16.467], [6.59, 8.779, 16.913], [10.271, 7.162, 16.609], [6.808, 6.877, 12.446], [4.884, 3.836, 12.875], [7.202, 9.336, 20.072], [0.93, 3.805, 14.414], [3.403, 9.29, 19.242], [2.317, 3.842, 18.612], [4.841, 5.931, 12.344], [9.622, 0.372, 18.636], [3.533, 2.344, 18.932], [9.091, 5.742, 16.831], [9.28, 8.707, 16.591], [9.501, 3.879, 12.348], [7.885, 4.128, 14.427], [3.816, 9.365, 17.349], [6.045, 2.76, 16.164], [5.397, 0.486, 16.398], [5.264, 7.013, 18.332], [10.032, 3.868, 18.799], [8.718, 2.739, 16.715], [0.467, 2.057, 14.355]]}, "notes_on_the_results": {"known_limit": "Where our DFT code holds a lanthanide's 4f shell in the core, it uses pslibrary's PAW files with an added f projector. That projector was set by agreement with VASP, so a repeat in VASP isn't wholly independent. "}, "run_times": ["melt and quench of 2 cells with the learned potential PET-MAD, 64 runs (170 atoms): 2,063 to 6,745 s each on 4 vCPUs (AMD EPYC, Intel Xeon).", "r²SCAN relaxation in our DFT code, 128 runs (170 atoms): 132 to 729 s each on 16 vCPUs (AMD EPYC, Intel Xeon).", "HSE06 single point in our DFT code, 4 runs (170 atoms): 686 to 1,830 s each on 16 vCPUs (AMD EPYC, Intel Xeon)."]}